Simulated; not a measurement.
{"formula": "Ni8As", "space_group": "I4/mmm", "property": "magnetic moments under pressure", "method": {"name": "r²SCAN, from cells of slightly less and more volume with the shape and atoms relaxed, at 0 K", "program": "dft", "known_error": "In our tests of r²SCAN on three strongly magnetic metals, the net moment's fall with pressure was within 12% of the measured one in two of them, but three times too small in YFe₂, and in 29 crystals whose d ln m/d ln V was 1 or more, another meta-GGA found no magnetic order in half, and typically differed by a factor of two in the rest."}, "notes": ["The remaining notes are on the crystal's structure and ground state.", "r²SCAN can give a metal moments that are too large, or that the real one lacks, and can choose the wrong order."], "values": {"log_moment_slope_with_log_volume": 1.47, "hydrostatic_bulk_modulus_GPa": 207}, "structure": {"cell": {"a": 7.414, "c": 3.539}, "sites": [["Ni", "8h", 0.3328, 0.3328, 0], ["Ni", "8i", 0.3353, 0, 0], ["As", "2a", 0, 0, 0]], "relaxed_in": "r²SCAN", "starting_structure": "a calculated one from the Alexandria database"}, "ground_state": {"method": "r²SCAN", "program": "dft", "energy_above_hull_meV_per_atom": 46, "magnetic_order": "ferromagnetic"}, "notes_on_the_results": {"notes": ["With 2% less and more volume (steps of 0.02 in ln V), and the shape and atoms relaxed, in the same magnetic order, the pressure changes by +4.36 and −3.93 GPa, which is a bulk modulus of 207 GPa. Each 1% of volume changes a by 0.33% and c by 0.34%.", "The integral of the spin density's size, which is 0.57 μB per atom, changes by −2.86% when squeezed and by +3.03% when stretched, so d ln m/d ln V is 1.47. The net moment changes by −0.104 and +0.112 μB per formula unit."]}, "run_times": {"this_property": ["r²SCAN relaxation in a fixed cell, 7 runs (9 atoms, 1,029 k-points, spin-polarised): from 11 s (1 step) to 18 s (3 steps) on 16 vCPUs, summing to 1.8 min."]}}